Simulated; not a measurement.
{"formula": "Ta5Ru6In", "space_group": "P2/m", "property": "electric field gradients and quadrupole couplings", "method": {"name": "r²SCAN", "program": "dft", "known_error": "In our tests on 74 crystals, 83 quadrupole couplings of various elements lay typically 10% from the measured ones, and within 25% four times in five, though small ones can be far off."}, "notes": ["The gradients are for atoms at rest. Vzz is the tensor's principal value of largest size. A coupling is the size of eQVzz/h, for the isotope's tabulated quadrupole moment Q (Stone, IAEA, INDC(NDS)-0833, 2021). A site's number counts its element's sites in the structure's order.", "Spin–orbit coupling is left out, which can move the gradients at and beside Ta and In. In our tests it moved some heavy elements' by next to nothing, and Bi's in Bi₂Se₃ by over half."], "caution": "Some of these results are doubtful; see the notes after them.", "values": {"sites": {"Ta1": {"Vzz_1e21_V_per_m2": -18.9, "asymmetry": 0.69, "isotope": "181Ta", "quadrupole_coupling_size_MHz": 1446, "highest_NQR_line_MHz": 294}, "Ta2": {"Vzz_1e21_V_per_m2": 5.23, "asymmetry": 0.27, "isotope": "181Ta", "quadrupole_coupling_size_MHz": 401, "highest_NQR_line_MHz": 85.2}, "Ta3": {"Vzz_1e21_V_per_m2": -8.17, "asymmetry": 0.46, "isotope": "181Ta", "quadrupole_coupling_size_MHz": 626, "highest_NQR_line_MHz": 131}, "Ru1": {"Vzz_1e21_V_per_m2": 3.4, "asymmetry": 0.11, "isotope": "101Ru", "quadrupole_coupling_size_MHz": 37.8, "highest_NQR_line_MHz": 11.3}, "Ru2": {"Vzz_1e21_V_per_m2": 1.79, "asymmetry": 0.25, "isotope": "101Ru", "quadrupole_coupling_size_MHz": 19.9, "highest_NQR_line_MHz": 5.9}, "In": {"Vzz_1e21_V_per_m2": -3.61, "asymmetry": 0.56, "Vzz_axis": "at 42° to its shortest bond (to Ru)", "isotope": "115In", "quadrupole_coupling_size_MHz": 67.3, "highest_NQR_line_MHz": 10.9}}}, "structure": {"cell": {"a": 4.547, "b": 6.146, "c": 6.986, "beta": 103.6}, "sites": [["Ta", "1a", 0, 0, 0], ["Ta", "2m", 0.3198, 0, 0.6711], ["Ta", "2n", 0.3221, 0.5, 0.673], ["Ru", "2j", 0.5, 0.245, 0], ["Ru", "4o", 0.1896, 0.2503, 0.3468], ["In", "1b", 0, 0.5, 0]], "relaxed_in": "r²SCAN", "starting_structure": "a calculated one from the Alexandria database"}, "ground_state": {"method": "r²SCAN", "program": "dft", "energy_above_hull_meV_per_atom": 60, "magnetic_order": "none"}, "notes_on_the_results": {"notes": ["By Löwdin's projections, In's p orbital along the axis of Vzz holds 0.88 electrons, and the two across it 0.85 each on average. These counts move charge from anions to cations, so they compare only between sites with like neighbours, and to about 0.03 electron. In our tests an imbalance of under 0.2 electron followed the gradient poorly.", "At Ta1, Ta2, Ta3, Ru1 and Ru2, a coarser mesh of k-points may change the gradient by up to a quarter, or by 0.04 × 10²¹ V/m² where it is small."]}, "run_times": {"this_property": ["r²SCAN single point with electric field gradients, 2 runs (12 atoms): 14 s (432 k-points) and 21 s (980 k-points) on 16 vCPUs (AMD EPYC).", "r²SCAN single point (12 atoms, 432 k-points): 34 s on 16 vCPUs (Intel Xeon).", "Together these used 18 vCPU-minutes."]}}